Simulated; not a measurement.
{"formula": "Ag2ZnGeTe4", "space_group": "I-4", "property": "surface energy and band edges", "of": {"face": "(1 1 0)", "terminations": ["AgGeTe2, with Te at 2.13 Å beneath it as cut", "Te, with AgZn at 0.10 Å beneath it as cut"]}, "method": {"name": "r²SCAN+rVV10 on a slab, with HSE06 for the band edges that are marked so", "program": "dft", "known_error": "In our tests on ten faces, ionisation energies were on average 0.4 eV off in HSE06 and 0.8 in r²SCAN, and up to 1.1 and 1.7 too low (MgO), and seven faces' affinities 0.3 and 0.4 eV off on average, and up to 0.9 and 1.2; the surface energy is untested."}, "notes": ["The band edges given are the crystal's own.", "The surface stress is rough: in our test on one face of a metal, it went from 0.8 to 1.9 N/m with the mesh and the thickness.", "The cut breaks 3.7 Ag–Te (2.75 to 2.78 Å), 1.9 Ge–Te (2.61 Å) and 1.9 Zn–Te (2.63 Å) bonds per nm², for the two new faces together.", "The slab's two sides differ, so its energy and stress are their means, and any pair of numbers is in the order of the terminations.", "The slab is bare and stoichiometric. A learned potential (PET-OMat) chose its cut and starting positions, from which r²SCAN+rVV10 relaxed it, with its middle held. A reconstruction may have been missed.", "The remaining notes are on the crystal's structure and ground state.", "The ground state's two gaps alone don't show whether spin–orbit coupling has inverted the bands.", "r²SCAN+rVV10 puts Cu's and Ag's filled d levels too high, so such a compound's gap is typically 0.6 to 1.1 eV too narrow, and can close.", "With spin–orbit coupling a gap in r²SCAN+rVV10 is usually too narrow, unless the bands are inverted, so it needn't be nearer the real one than the gap without."], "caution": "Some of these results are doubtful; see the notes after them.", "structure": {"cell": {"a": 6.319, "c": 12.005}, "sites": [["Ag", "2a", 0, 0, 0], ["Ag", "2c", 0, 0.5, 0.25], ["Zn", "2b", 0, 0, 0.5], ["Ge", "2d", 0, 0.5, 0.75], ["Te", "8g", 0.2305, 0.2534, 0.6242]], "relaxed_in": "r²SCAN+rVV10", "starting_structure": "a calculated one, made by putting other elements into a structure from the Materials Project or the Crystallography Open Database and relaxing it with the learned potential PET-OMat", "slab": {"atoms": 40, "thickness_A": 22.3, "surface_cell": {"a": 7.48, "b": 7.48, "gamma": 106.7}}}, "values": {"mean_surface_energy_J_per_m2": 0.47, "ionisation_energy_eV": [4.88, 5.58], "electron_affinity_eV": [4.45, 5.16], "ionisation_energy_hse06_eV": [4.95, 6.02], "electron_affinity_hse06_eV": [4.05, 5.12], "work_function_eV": [4.89, 5.6], "mean_tensile_surface_stress_averaged_over_directions_N_per_m": 0.8, "outer_atoms_move_out_from_slab_middle_A": [{"Te": {"least": 0.11, "greatest": 0.45}, "Ag": -0.66, "Ge": -0.94}, {"Te": 0.46}]}, "ground_state": {"method": "r²SCAN+rVV10", "program": "dft", "energy_above_hull_meV_per_atom": 0, "magnetic_order": "none"}, "notes_on_the_results": {"notes": ["Relaxing forms new Ag–Ge bonds of 2.80 Å.", "It moves Ge atoms by up to 1.2 Å, so the values are of a face that has rearranged, and may no longer end as it was cut.", "The slab has no gap, because its faces have states of their own or charge passes between them. Moments or a larger reconstruction could open a gap and lower the energy.", "HSE06 was run on a mesh that is coarse for a slab with no gap, so its band edges are less sure.", "The values leave out spin–orbit coupling, which takes the crystal's gap from 0.43 to 0.25 eV, and can move both band edges. If it inverts the bands, the real face may have states that cross the gap."]}, "run_times": {"this_property": ["The learned potential PET-OMat, first guess at the structure, which DFT may not use (8 atoms): 9 s on 4 vCPUs (Intel Xeon).", "The learned potential PET-OMat, screening and relaxations of candidate slabs, 4 runs (at most 128 atoms): from 56 s (1 face) to 5.7 min (14 faces) on 16 vCPUs (AMD EPYC), summing to 10 min.", "r²SCAN+rVV10 single point, 33 runs: from 12 s (16 atoms, 96 k-points) to 4.7 min (64 atoms, 40 k-points, cell with vacuum) on 16 vCPUs (AMD EPYC), summing to 57 min.", "r²SCAN+rVV10 single point, 6 runs: from 18 s (8 atoms, 140 k-points) to 3.0 min (8 atoms, 1,064 k-points) on 4 vCPUs, summing to 9.7 min.", "r²SCAN+rVV10 single point (16 atoms, 539 k-points): 9 s on one H100 GPU.", "r²SCAN+rVV10 relaxation in a fixed cell, 9 runs (cell with vacuum): from 53 s (24 atoms, 9 k-points, 9 steps) to 4.0 min (80 atoms, 6 k-points, 8 steps) on 16 vCPUs (AMD EPYC), summing to 17 min.", "r²SCAN+rVV10 single point with band energies, 3 runs (cell with vacuum): from 2.3 min (40 atoms, 16 k-points, bands at 20 k-points) to 5.2 min (80 atoms, 12 k-points, bands at 14 k-points) on 16 vCPUs (AMD EPYC), summing to 10 min.", "r²SCAN+rVV10 single point with band energies (8 atoms, 75 k-points, bands at 1 k-point): 12 s on 4 vCPUs (AMD EPYC).", "HSE06 single point with band energies (8 atoms, 75 k-points, bands at 1 k-point): 32 s on 16 vCPUs (AMD EPYC).", "HSE06 single point, 3 runs: from 39 s (8 atoms, 75 k-points) to 17 min (24 atoms, 6 k-points, cell with vacuum) on 16 vCPUs (AMD EPYC), summing to 33 min.", "HSE06 single point (48 atoms, 4 k-points, cell with vacuum): 35 min on 32 vCPUs (AMD EPYC).", "Together these used 54 vCPU-hours and 9 s of an H100.", "These runs were for 9 cuts of its faces together."]}}